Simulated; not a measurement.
{"formula": "Ta2PtSe6", "space_group": "C2/m", "property": "electric field gradients and quadrupole couplings", "method": {"name": "r²SCAN+rVV10", "program": "dft", "known_error": "In our tests on 74 crystals, none a known magnet or with a U, 83 quadrupole couplings lay typically 10% from the measured ones, but small ones can be far off, and in four salts with nearly degenerate d orbitals Fe's Mössbauer splittings were mostly 1.6 to 3 times too large."}, "notes": ["The gradients are for atoms at rest. Vzz is the tensor's principal value of largest size. A coupling is the size of eQVzz/h, for the isotope's tabulated quadrupole moment Q (Stone, IAEA, INDC(NDS)-0833, 2021). A site's number counts its element's sites in the structure's order.", "Spin–orbit coupling is left out, which can move the gradients at and beside Pt and Ta. In our tests it moved some heavy elements' by next to nothing, and Bi's in Bi₂Se₃ by over half.", "The gradients are those of the magnetic state, whose order, uneven filling of the orbitals or slight distortion can give a site a gradient or an asymmetry that the structure's symmetry forbids. Where it makes a site's atoms differ, the largest is given. An NQR line leaves out the hyperfine field of that order, which would split it."], "caution": "Some of these results are doubtful; see the notes after them.", "structure": {"cell": {"a": 13.836, "b": 3.563, "c": 8.514, "beta": 106.16}, "sites": [["Pt", "2a", 0, 0, 0], ["Ta", "4i", 0.3238, 0, 0.6402], ["Se", "4i", 0.1308, 0, 0.5491], ["Se", "4i", 0.1863, 0, 0.1403], ["Se", "4i", 0.4826, 0, 0.1968]], "relaxed_in": "r²SCAN+rVV10", "starting_structure": "a calculated one from the Alexandria database"}, "values": {"sites": {"Pt": {"Vzz_1e21_V_per_m2": null}, "Ta": {"Vzz_1e21_V_per_m2": 11.8, "asymmetry": 0.47, "Vzz_axis": "at 88° to its shortest bond (to Se)", "isotope": "181Ta", "quadrupole_coupling_size_MHz": 907, "highest_NQR_line_MHz": 190}, "Se1": {"Vzz_1e21_V_per_m2": null}, "Se2": {"Vzz_1e21_V_per_m2": 19.7, "asymmetry": 0.19}, "Se3": {"Vzz_1e21_V_per_m2": -24.2, "asymmetry": 0.2}}}, "ground_state": {"method": "r²SCAN+rVV10", "program": "dft", "energy_above_hull_meV_per_atom": 66, "magnetic_order": "antiferromagnetic"}, "notes_on_the_results": {"notes": ["In 10²¹ V/m², Vzz comes out as −4.42 (asymmetry 0.61) at Pt. That isn't given as a value, since it's what is left of large parts that cancel, on which our codes have disagreed.", "In 10²¹ V/m², Vzz comes out as +1.66 (asymmetry 0.41) at Se1. That isn't given as a value, since it changes much with the k-points.", "At Ta, a coarser mesh of k-points changes the gradient by 8%.", "By Löwdin's projections, Ta's d orbitals hold 3.82 electrons, and dxy + dx²−y² − (dxz + dyz)/2 − dz² is +0.13, with z along the axis of Vzz. These counts move charge from anions to cations, so they compare only between sites with like neighbours, and to about 0.03 electron. A positive imbalance makes Vzz more positive, but uneven p orbitals, which aren't counted, often outweigh it.", "At Se2 and Se3, a coarser mesh of k-points may change the gradient by up to a quarter, or by 0.04 × 10²¹ V/m² where it is small.", "The remaining notes are on the crystal's structure and ground state.", "The crystal lies 66 meV per atom above another structure of this formula, one built by analogy with a form of Ta₂PdSe₆, in space group C2/m too but with its atoms arranged differently.", "Only some starts reach its moments, and DFT often gives such a metal moments that the real one lacks, so this one's may not be real.", "In its magnetic order, a distortion strains the crystal by up to 0.3% and shifts atoms by up to 0.03 Å, which is averaged out in the structure that is given."]}, "run_times": {"this_property": ["r²SCAN+rVV10 single point with electric field gradients, 2 runs (18 atoms, spin-polarised): 1.9 min (245 k-points) and 3.2 min (486 k-points) on 16 vCPUs (AMD EPYC).", "r²SCAN+rVV10 single point (18 atoms, 240 k-points, spin-polarised): 3.3 min on 16 vCPUs (AMD EPYC).", "Together these used 2.3 vCPU-hours."]}}